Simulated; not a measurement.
{"formula": "Bi2GeS4", "space_group": "R-3m", "property": "core-level shift in X-ray photoemission", "of": {"line": "Ge 3d", "reference": "germanium, in space group 227"}, "method": {"name": "r²SCAN without spin–orbit coupling, with a core electron taken out of one atom in a supercell of 112 atoms, and the valence electrons relaxed (ΔSCF). Our own script subtracts the reference crystal's result", "program": "VASP 6.6.1, with our DFT code and pydefect 0.10.1 for a charged supercell's images", "known_error": "In our tests on 31 lines of mostly covalent crystals with a gap and no oxygen or halogen, it missed the measured shifts by 0.3 eV on average, usually too high, and by about 0.9 in diamond, AlN and ZnS, while in ionic oxides most shifts were about 1 eV too high."}, "notes": ["The hole leaves the supercell charged. The screening part includes a correction of +0.11 eV for its periodic images, with the electrons' permittivity of 9.8 to 16.5 that our DFT code gives in r²SCAN.", "Counted from the valence band's top, as the known error's measurements of such crystals are too, a shift tells as much of that top as of the atom's charge. Counted from the Fermi level, as most spectra are, the line would lie higher by up to that top's real distance from the conduction band. The top is r²SCAN's, whose error differs between kinds of state, so a small shift between two crystals with unlike tops may be the functional's.", "The reference is counted from its valence band's top, so the shift is higher than it would be from its Fermi level, by up to its gap. The reference's hole is corrected for its periodic images, and that is subtracted with it.", "A positive shift is a higher binding energy than the reference's. The initial-state part is from the level's depth in the ground state, and the screening part is positive where the hole is screened less well than in the reference. Satellites, vibrations and surfaces are left out.", "The level's depth is from the crystal's own cell, and the screening part from two runs of the supercell with the same settings, with the hole and without. There the hole's atom is a species of its own, and the others may have softer PAW files.", "The reference was calculated at its measured structure.", "The remaining notes are on the crystal's structure and ground state.", "The ground state's two gaps alone don't show whether spin–orbit coupling has inverted the bands.", "Without spin–orbit coupling, the gap in r²SCAN+rVV10 of a compound of Pb, Bi or Po can be far wider than the real one, as it is in PbTe and Bi₂Te₃.", "With spin–orbit coupling a gap in r²SCAN+rVV10 is usually too narrow, unless the bands are inverted, so it needn't be nearer the real one than the gap without."], "caution": "The crystal's structure or ground state is in some doubt; see the notes after the results.", "structure": {"cell": {"a": 3.959, "c": 37.547}, "sites": [["Bi", "6c", 0, 0, 0.4238], ["Ge", "3a", 0, 0, 0], ["S", "6c", 0, 0, 0.1294], ["S", "6c", 0, 0, 0.2936]], "relaxed_in": "r²SCAN+rVV10", "starting_structure": "a calculated one, made by putting other elements into a structure from the Materials Project or the Crystallography Open Database and relaxing it with the learned potential PET-OMat"}, "values": {"binding_energy_from_the_valence_band_top_eV": 29.81, "binding_energy_shift_eV": 0.45, "initial_state_part_eV": 0.09, "screening_part_eV": 0.36, "counted_from": "the valence band's top", "reference_counted_from": "the valence band's top"}, "ground_state": {"method": "r²SCAN+rVV10", "program": "our DFT code", "energy_above_hull_meV_per_atom": 68, "magnetic_order": "none"}, "notes_on_the_results": {"notes": ["The remaining notes are on the crystal's structure and ground state.", "Another structure of this formula, one built by analogy with a form of PbBi₂S₄, in space group Pnma, lies 9 meV per atom below the crystal."]}, "run_times": {"this_property": ["Our DFT code, r²SCAN DFPT permittivity and Born charges with their ground state (7 atoms, 196 k-points, 1,323-point k-mesh for the density and further k-points of its own for the field's response): 32 s on 16 vCPUs (AMD EPYC).", "Our DFT code, r²SCAN DFPT permittivity and Born charges with their ground state (2 atoms, 9×9×9 k-mesh, 9×9×9 k-mesh for the density and further k-points of its own for the field's response): 6 s on 4 vCPUs (AMD EPYC).", "pydefect, image-charge correction, 2 runs: 1 to 3 s each on 4 vCPUs.", "Its runs, timed or not, include those on its reference."]}}